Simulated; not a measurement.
{"formula": "MnMoO4", "space_group": "P2/c", "property": "lattice thermal conductivity", "of": {"temperature_K": 300}, "method": {"name": "the phonons' Boltzmann equation with three-phonon, four-phonon and isotope scattering but none by spins, and wave-like tunnelling between branches, on forces from r²SCAN+U", "program": "The DFT code, phono3py 4.13 and FourPhonon 1.3, with our own scripts for the force constants", "known_error": "In our test of r²SCAN near 300 K on 44 crystals that are bonded in three dimensions, it lay typically 13% above single crystals' measured values and 50% above polycrystals', and one in ten was off by a factor of 2. None of those was a metal or a magnet, or held hydrogen."}, "notes": ["The crystal is taken as perfectly ordered, and any mixing of its elements on one kind of site, as in a solid solution, would usually lower the conductivity, and greatly if their masses differ widely.", "The conductivity is a mean over directions, for the perfect lattice as it is at 0 K, whether or not that survives to this temperature.", "The force constants were fitted to the forces in 58 randomly displaced supercells, with Born charges found by perturbation theory with PBEsol+U, on the crystal as relaxed in that, with a U of 3.9 eV on Mn and 4.38 eV on Mo.", "The forces are those of the antiferromagnetic state that was calculated, at 0 K. Heat that the spins carry is left out, and so is their scattering of phonons. That scattering would lower the lattice's part, above all where the spins are disordered. In our test at 300 K, MnF₂, MnO and MnTe, and NiO and Fe₂O₃ with a U, came out at 0.7 to 1.4 times their measured conductivities, but Cr₂O₃ at 3.4 times.", "The strongest bonds set the cubic forces' share, which says little of a loosely held atom.", "The carriers' medians are weighted by the heat that each mode carries, and that of the free path needn't be the product of the other two. These medians follow whichever modes still carry the heat, so more scattering can raise them.", "The carriers' speed along a direction is only its part that way, and the figures that name no direction are of the mean.", "Branches are counted from the lowest at each wavevector.", "The phonons' mesh has 729 wavevectors, and a listed mode's share of the heat is that of all its equivalent wavevectors together. The modes nearest Γ also stand for the longer waves that the mesh misses, so their shares, and those of the lowest frequencies, depend on the mesh.", "Tunnelling between branches is in the conductivity, and is left out of the shares of the heat and of the medians.", "The grains' walls are taken to scatter every phonon. The values by axis within one grain have the bulk crystal's tunnelling.", "An element's sites are numbered in the order in which the structure lists them.", "The heat capacity and the diffusivity too are the vibrations' alone.", "Wavevectors q are in the reciprocal axes of the conventional cell.", "The remaining notes are on the crystal's structure and ground state.", "In our tests on oxides of divalent Mn or Ni, the gap in r²SCAN with a U was mostly too narrow, by up to 1.8 eV.", "r²SCAN+U can choose the wrong magnetic order, or give one to a crystal that really has none."], "structure": {"cell": {"a": 4.803, "b": 5.765, "c": 4.958, "beta": 90.62}, "sites": [["Mn", "2e", 0, 0.1867, 0.25], ["Mo", "2f", 0.5, 0.6864, 0.25], ["O", "4g", 0.248, 0.1242, 0.6015], ["O", "4g", 0.2874, 0.3966, 0.0542]], "relaxed_in": "r²SCAN+U (U = 1.7 eV on Mn and 2.7 eV on Mo)", "starting_structure": "a calculated one from the Materials Project"}, "values": {"conductivity_W_per_m_K": 4.8, "conductivity_by_axis_W_per_m_K": {"a": 4.5, "b": 2.7, "c": 7.1}, "isotopically_pure_conductivity_W_per_m_K": 4.8, "conductivity_in_100_nm_grains_W_per_m_K": 3.9, "conductivity_by_axis_within_one_100_nm_grain_W_per_m_K": {"a": 3.6, "b": 2.2, "c": 5.9}, "frequency_below_which_heat_is_carried_in_100_nm_grains_cm-1": {"50%": 97, "90%": 286}, "percent_of_heat_by_the_lowest_three_branches_in_100_nm_grains": 60, "lattice_thermal_diffusivity_mm2_per_s": 1.7, "isochoric_heat_capacity_MJ_per_m3_K": 2.73, "heat_carriers": {"median_free_path_nm": 12, "median_speed_km_per_s": 3.0, "median_lifetime_ps": 3.7, "percent_of_heat_capacity_that_carries_half_the_heat": 1.9}, "heat_carriers_along_the_best_direction": {"median_speed_km_per_s": 2.3, "median_lifetime_ps": 3.4, "percent_of_heat_capacity_that_carries_half_the_heat": 1.7}, "heat_carriers_along_the_worst_direction": {"median_speed_km_per_s": 1.9, "median_lifetime_ps": 5.0, "percent_of_heat_capacity_that_carries_half_the_heat": 0.5}, "frequency_below_which_heat_is_carried_cm-1": {"50%": 81, "90%": 264}, "percent_of_heat_by_frequency_cm-1": {"0 to 50": 25, "50 to 100": 34, "100 to 150": 16, "150 to 200": 9, "200 to 250": 5, "250 to 300": 4, "300 to 350": 2, "350 to 400": 1, "over 400": 4}, "percent_of_heat_by_branch": {"1": 21, "2": 24, "3": 22, "4": 5, "5": 3, "6": 3, "7 to 36": 22}, "modes_that_carry_the_most_heat": [{"branch": 3, "at": "q = (1/9, 0, 0)", "equivalent_wavevectors": 2, "frequency_cm-1": 47, "speed_km_per_s": 6.0, "lifetime_ps": 22, "percent_of_heat": 3.0}, {"branch": 3, "at": "q = (0, 0, 1/9)", "equivalent_wavevectors": 2, "frequency_cm-1": 52, "speed_km_per_s": 6.9, "lifetime_ps": 17, "percent_of_heat": 3.0}, {"branch": 3, "at": "q = (0, 1/9, 0)", "equivalent_wavevectors": 2, "frequency_cm-1": 36, "speed_km_per_s": 5.5, "lifetime_ps": 22, "percent_of_heat": 2.0}, {"branch": 1, "at": "q = (1/9, 1/9, 0)", "equivalent_wavevectors": 4, "frequency_cm-1": 28, "speed_km_per_s": 3.0, "lifetime_ps": 26, "percent_of_heat": 1.5}, {"branch": 2, "at": "q = (1/9, 0, 0)", "equivalent_wavevectors": 2, "frequency_cm-1": 28, "speed_km_per_s": 3.6, "lifetime_ps": 29, "percent_of_heat": 1.4}, {"branch": 3, "at": "q = (0, 1/9, 1/9)", "equivalent_wavevectors": 4, "frequency_cm-1": 61, "speed_km_per_s": 6.0, "lifetime_ps": 6.4, "percent_of_heat": 1.4}, {"branch": 2, "at": "q = (0, 0, 1/9)", "equivalent_wavevectors": 2, "frequency_cm-1": 27, "speed_km_per_s": 3.6, "lifetime_ps": 29, "percent_of_heat": 1.4}, {"branch": 2, "at": "q = (1/9, 1/9, 0)", "equivalent_wavevectors": 4, "frequency_cm-1": 35, "speed_km_per_s": 3.9, "lifetime_ps": 15, "percent_of_heat": 1.3}], "heat_capacity_weighted_anharmonic_linewidth_percent_of_frequency": 2.4, "cubic_forces_at_classical_thermal_displacements_percent_of_harmonic": 15, "four_phonon_percent_of_heat_carrying_phonons_scattering": 6, "tunnelling_percent_of_conductivity": 8}, "ground_state": {"method": "r²SCAN+U", "program": "dft", "energy_above_hull_meV_per_atom": 0, "magnetic_order": "antiferromagnetic"}, "notes_on_the_results": {"notes": ["The conductivity would be 6% higher without four-phonon scattering, and 1% lower in the relaxation-time approximation.", "Our own correction for the longest sound waves, which phono3py's mesh samples poorly, gives 10% of the conductivity.", "Tunnelling isn't calculated again for the mean values without four-phonon scattering, with one isotope of each element and in grains, but is held at 0.37 W/(m K).", "By the fitted force constants, the lowest optical mode at Γ is 102 cm⁻¹, moving the atoms mostly along a, with 66% of its kinetic energy on Mo, 20% on Mn and 14% on O; and the lowest mode of the waves that double the cell, at q = (0, 1/2, 0), is 40 cm⁻¹, with 56% of its kinetic energy on Mo, 28% on Mn and 16% on O (13% on O1). Under 40 cm⁻¹ the fit can be off by tens of cm⁻¹, and can hide a weak instability. But a separate calculation by frozen waves gave 23 cm⁻¹ for the lowest mode of the waves that double the cell. So at least one of the two calculations is off there, and the conductivity may be too.", "A separate calculation of its harmonic spectrum, by frozen waves, found no imaginary mode at its own wavevectors."]}, "run_times": {"this_property": ["Drawing of randomly displaced supercells: 3 s on 4 vCPUs (AMD EPYC).", "r²SCAN+U single point, 62 runs (spin-polarised): from 35 s (72 atoms, 12 k-points) to 2.5 min (120 atoms, 12 k-points) on 16 vCPUs (AMD EPYC), summing to 66 min.", "PBEsol+U single point, 2 runs (24 atoms, spin-polarised): 14 s (36 k-points) and 28 s (144 k-points) on 4 vCPUs (AMD EPYC).", "PBEsol+U relaxation (24 atoms, 36 k-points, spin-polarised, 5 steps): 34 s on 4 vCPUs (Intel Xeon 6975P-C).", "PBEsol+U single point with band energies, 3 runs (24 atoms, 144 k-points, spin-polarised): from 34 s (bands at 20 k-points) to 76 s (bands at 94 k-points) on 4 vCPUs, summing to 3.0 min.", "PBEsol+U DFPT permittivity and Born charges with their ground state (24 atoms, 75 k-points, 144-point k-mesh for the field's response in a reduced basis, spin-polarised): 6.4 min on 16 vCPUs (AMD EPYC).", "phono3py and FourPhonon, phonon Boltzmann transport with three-phonon scattering and randomly sampled four-phonon processes, after a fit of force constants to given forces (12 atoms, 729 three-phonon q-points): 7.1 min on 16 vCPUs (AMD EPYC).", "Together these used 22 vCPU-hours."]}}